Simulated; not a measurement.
{"formula": "C10H8IN3NiO", "space_group": "C2/m", "property": "electric field gradients and quadrupole couplings", "method": {"name": "r²SCAN+rVV10", "program": "our DFT code", "known_error": "In our tests on 74 crystals, 83 quadrupole couplings of various elements lay typically 10% from the measured ones, and within 25% four times in five, though small ones can be far off."}, "notes": ["The gradients are for atoms at rest. Vzz is the tensor's principal value of largest size. A coupling is the size of eQVzz/h, for the isotope's tabulated quadrupole moment Q (Stone, IAEA, INDC(NDS)-0833, 2021). A site's number counts its element's sites in the structure's order.", "Spin–orbit coupling is left out, which can move the gradients at and beside I. In our tests it moved some heavy elements' by next to nothing, and Bi's in Bi₂Se₃ by over half.", "The gradient at Ni is less sure than the known error says. In our repeats of gradients over 0.3 × 10²¹ V/m² that passed our other checks, our DFT code's and VASP's sizes differed by over a quarter at 17 of 48 sites of Ni and 12 of 44 of Ir, against 4% of all others.", "Our tests had no ²H, and no ¹⁴N in a molecule. Where water or a CH₃, NH₃ or NH₄ group turns, a measured coupling is an average, and can be far smaller."], "caution": "Some of these results are doubtful; see the notes after them.", "values": {"sites": {"Ni": {"Vzz_1e21_V_per_m2": 7.74, "asymmetry": 0.34, "isotope": "61Ni", "quadrupole_coupling_size_MHz": 30.3, "highest_NQR_line_MHz": 15.5}, "C1": {"Vzz_1e21_V_per_m2": -2.24, "asymmetry": 0.92}, "C2": {"Vzz_1e21_V_per_m2": 3.28, "asymmetry": 0.07}, "C3": {"Vzz_1e21_V_per_m2": 3.73, "asymmetry": 0.05}, "C4": {"Vzz_1e21_V_per_m2": 3.1, "asymmetry": 0.21}, "C5": {"Vzz_1e21_V_per_m2": 2.83, "asymmetry": 0.98}, "O": {"Vzz_1e21_V_per_m2": 8.23, "asymmetry": 0.36, "isotope": "17O", "quadrupole_coupling_size_MHz": 5.09, "highest_NQR_line_MHz": 1.49}, "N1": {"Vzz_1e21_V_per_m2": -2.35, "asymmetry": 0.82, "isotope": "14N", "quadrupole_coupling_size_MHz": 1.16, "highest_NQR_line_MHz": 1.11}, "N2": {"Vzz_1e21_V_per_m2": -5.88, "asymmetry": 0.08, "isotope": "14N", "quadrupole_coupling_size_MHz": 2.9, "highest_NQR_line_MHz": 2.23}, "H1": {"Vzz_1e21_V_per_m2": 2.86, "asymmetry": 0.05, "isotope": "2H", "quadrupole_coupling_size_MHz": 0.197, "highest_NQR_line_MHz": 0.151}, "H2": {"Vzz_1e21_V_per_m2": 2.87, "asymmetry": 0.04, "isotope": "2H", "quadrupole_coupling_size_MHz": 0.198, "highest_NQR_line_MHz": 0.151}, "H3": {"Vzz_1e21_V_per_m2": 2.74, "asymmetry": 0.07, "isotope": "2H", "quadrupole_coupling_size_MHz": 0.19, "highest_NQR_line_MHz": 0.146}, "H4": {"Vzz_1e21_V_per_m2": 2.81, "asymmetry": 0.07, "isotope": "2H", "quadrupole_coupling_size_MHz": 0.194, "highest_NQR_line_MHz": 0.149}, "I": {"Vzz_1e21_V_per_m2": 41.7, "asymmetry": 0.05, "Vzz_axis": "towards a neighbouring Ni", "isotope": "127I", "quadrupole_coupling_size_MHz": 693, "highest_NQR_line_MHz": 208}}}, "structure": {"cell": {"a": 13.685, "b": 11.926, "c": 7.497, "beta": 112.6}, "sites": [["Ni", "4i", 0.1923, 0, 0.028], ["C", "8j", 0.0048, 0.0613, 0.2563], ["C", "8j", 0.0128, 0.2898, 0.7697], ["C", "8j", 0.0787, 0.2426, 0.3651], ["C", "8j", 0.0876, 0.127, 0.3784], ["C", "8j", 0.0921, 0.2196, 0.8862], ["O", "4i", 0.3545, 0, 0.3881], ["N", "4i", 0.2773, 0, 0.2482], ["N", "8j", 0.0841, 0.1076, 0.8745], ["H", "8j", 0.0226, 0.3797, 0.7884], ["H", "8j", 0.142, 0.2957, 0.458], ["H", "8j", 0.1574, 0.088, 0.4842], ["H", "8j", 0.1637, 0.2535, 0.995], ["I", "4i", 0.3141, 0, 0.8365]], "relaxed_in": "r²SCAN+rVV10", "starting_structure": "a measured one from the Crystallography Open Database"}, "ground_state": {"method": "r²SCAN+rVV10", "program": "our DFT code", "energy_above_hull_meV_per_atom": 279, "magnetic_order": "none"}, "notes_on_the_results": {"notes": ["By Löwdin's projections, I's p orbital along the axis of Vzz holds 1.67 electrons, and the two across it 1.94 each on average. These counts move charge from anions to cations, so they compare only between sites with like neighbours, and to about 0.03 electron. In our tests such counts followed large changes of a gradient, but not always those of about 10%.", "Where the asymmetry is near 1, Vzz's sign and axis say little.", "The remaining notes are on the crystal's structure and ground state.", "In our tests on crystals of molecules, so narrow a gap in r²SCAN+rVV10 was typically 40 to 50% narrower than HSE06's."]}, "run_times": {"this_property": ["Our DFT code, r²SCAN+rVV10 single point with electric field gradients (48 atoms, 75 k-points): 39 s on 16 vCPUs (Intel Xeon).", "Our DFT code, r²SCAN+rVV10 single point (48 atoms, 75 k-points): 36 s on 16 vCPUs (Intel Xeon).", "Together these used 20 vCPU-minutes."]}}